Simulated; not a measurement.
{"formula": "Na2CuCoF6", "space_group": "P2_1/c", "property": "magnetic ground state among collinear orders", "method": {"name": "r²SCAN+U (U = 2.3 eV on Co)", "program": "dft", "known_error": "On oxides and halides with a U in our tests, it told rightly whether a magnet has a net moment or is an antiferromagnet in 158 of 184, missed measured ordered moments by 0.3 μB on average, and gave an order to 10 of 11 that really have none. Its competing phases and elements may have used any of our builds. Put on one zero, their energies agreed within 0.13 meV per atom in nine of ten, but about one magnetic run in fifty ended in another state."}, "notes": ["The moments are spins alone, and a site's is that within a sphere whose radius is about 0.4 of its atom's shortest bond.", "A label such as F1 counts that element's sites, in the structure's order."], "caution": "Some of these results are doubtful; see the notes after them.", "structure": {"cell": {"a": 5.4, "b": 5.691, "c": 9.195, "beta": 124.92}, "sites": [["Na", "4e", 0.2748, 0.0668, 0.7564], ["Cu", "2a", 0, 0, 0], ["Co", "2d", 0.5, 0, 0.5], ["F", "4e", 0.1314, 0.0395, 0.2394], ["F", "4e", 0.2671, 0.6858, 0.0641], ["F", "4e", 0.3499, 0.1952, 0.0469]], "relaxed_in": "r²SCAN+U (U = 2.3 eV on Co)", "starting_structure": "a calculated one from the Alexandria database"}, "values": {"magnetic_order": "ferrimagnetic", "kind_of_order_is_decided_in_this_method": true, "net_moment_μB_per_formula_unit": 2.0, "magnetisation_T": 0.2, "site_moments_μB": {"Cu": -0.76, "Co": 2.59, "F1": -0.03}, "list_of_orders": [{"order": "the ground state's order (spins opposed in all of the Co–Cu pairs at 3.77 Å, all at 3.92 Å and none of the Cu–Cu pairs at 5.69 Å)", "energy_meV_per_magnetic_atom": -35}, {"order": "spins opposed in all of the Co–Cu pairs at 3.77 Å, half at 3.92 Å and all of the Cu–Cu pairs at 5.69 Å", "energy_meV_per_magnetic_atom": -28}, {"order": "spins opposed in all of the Co–Cu pairs at 3.77 Å, half at 3.92 Å and none of the Cu–Cu pairs at 5.69 Å", "energy_meV_per_magnetic_atom": -27}, {"order": "parallel spins", "energy_meV_per_magnetic_atom": 0}]}, "ground_state": {"method": "r²SCAN+U", "program": "dft", "energy_above_hull_meV_per_atom": 12}, "notes_on_the_results": {"notes": ["By their coarse meshes of k-points, the list's energies can be several meV off.", "Spins are opposed in all of the Co–Cu pairs at 3.77 Å and in all at 3.92 Å. The pairs that F bridges at over 140° are Co–F–Cu at 3.77 Å (143°) and 3.92 Å (143 to 148°), all opposed.", "This is the lowest state found from 14 collinear starts. The list's distances and energies, per Cu or Co atom, are from rougher runs with fewer k-points, on the structure relaxed from parallel spins. With the two compared states relaxed and with the full k-points, this state lies 36 meV per Cu or Co atom below parallel spins. The list leaves out further states, from −25 up.", "The electrons with a U may settle in several states, and this is the lowest that a search found in this cell.", "The crystal has moments on Cu, which has no U, and in our tests on such compounds the gap in r²SCAN+U was typically a third of HSE06's."]}}